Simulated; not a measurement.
{"formula": "C22H42Cl4N4Pd", "space_group": "C2/m", "property": "Bader charges", "method": {"name": "r²SCAN+rVV10, with Bader's analysis of the density", "program": "our DFT code", "known_error": "In our tests on over 100 crystals, our DFT code's and VASP's mean charges of an element differed by 0.01 e in the median, and by about 0.3 e at most, in perchlorates, where our DFT code's match a calculation with all the electrons."}, "notes": ["Sites are numbered by element in the order of the structure's list, and are given only where an element's atoms differ by 0.05 e or more.", "A Bader charge is not an oxidation state: in a salt it's usually smaller, and in an alloy it also counts how the atoms share the space.", "Our own script averages the atoms' charges, and gives any maximum of the density on a bond between two like atoms of a non-metal or metalloid to those atoms.", "The remaining notes are on the crystal's structure and ground state.", "In a crystal of molecules, the gap in r²SCAN+rVV10 was typically 35 to 45% narrower than by G₀W₀ in our tests."], "structure": {"cell": {"a": 17.115, "b": 9.28, "c": 10.402, "beta": 126.04}, "sites": [["N", "4i", 0.212, 0, 0.7009], ["N", "4i", 0.3062, 0, 0.6257], ["H", "4i", 0.0767, 0, 0.4671], ["H", "4i", 0.1952, 0, 0.3718], ["H", "4i", 0.2319, 0, 0.0453], ["H", "4i", 0.366, 0, 0.8735], ["H", "4i", 0.4545, 0, 0.2104], ["H", "8j", 0.0112, 0.403, 0.1403], ["H", "8j", 0.0494, 0.3625, 0.4653], ["H", "8j", 0.0548, 0.1403, 0.6333], ["H", "8j", 0.0857, 0.1389, 0.829], ["H", "8j", 0.1084, 0.2689, 0.3963], ["H", "8j", 0.1595, 0.2317, 0.7878], ["H", "8j", 0.1773, 0.3599, 0.5824], ["H", "8j", 0.1956, 0.4038, -0.0037], ["Pd", "2a", 0, 0, 0], ["C", "4i", 0.1542, 0, 0.5371], ["C", "4i", 0.175, 0, 0.8001], ["C", "4i", 0.2129, 0, 0.4898], ["C", "4i", 0.2601, 0, 0.9745], ["C", "4i", 0.304, 0, 0.7517], ["C", "4i", 0.3932, 0, 0.6257], ["C", "4i", 0.4841, 0, 0.7957], ["C", "8j", 0.1115, 0.364, 0.4607], ["C", "8j", 0.1148, 0.1362, 0.7595], ["Cl", "8j", 0.1189, 0.1766, 0.1222]], "relaxed_in": "r²SCAN+rVV10", "starting_structure": "a measured one from the Crystallography Open Database"}, "values": {"mean_charges_e": {"N": -1.31, "H": 0.05, "Pd": 0.64, "C": 0.22, "Cl": -0.58}, "charges_of_unlike_sites_e": {"H1": 0.11, "H2": 0.19, "H3": 0.08, "H4": 0.19, "H5": 0.02, "H6": 0.05, "H7": 0.0, "H8": -0.02, "H9": 0.07, "H10": 0.05, "H11": 0.03, "H12": 0.04, "H13": 0.02, "C1": 0.39, "C2": 0.36, "C3": 0.41, "C4": -0.05, "C5": 1.12, "C6": 0.37, "C7": -0.06, "C8": -0.03, "C9": -0.03}, "mean_basin_volumes_Å3": {"N": 10.9, "H": 6.4, "Pd": 21.9, "C": 8.9, "Cl": 31.6}}, "ground_state": {"method": "r²SCAN+rVV10", "program": "our DFT code", "energy_above_hull_meV_per_atom": 129, "magnetic_order": "none"}, "run_times": {"this_property": ["Our DFT code, r²SCAN+rVV10 single point with Bader charges (73 atoms, 72 k-points): 33 s on 16 vCPUs (AMD EPYC)."]}}